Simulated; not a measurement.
{"formula": "Ca5Ge3O11", "space_group": "P-1", "property": "point defect", "of": {"defect": "Fe on Ge's site", "site": ["Ge", "2i", 0.4542, 0.4263, 0.2675]}, "method": {"name": "r²SCAN supercell at one k-point, searched from several starting structures in PBEsol, corrected for its size, and set against HSE06's band edges", "program": "VASP 6.6.1, with our DFT code for the band edges and the permittivity, and pydefect 0.10.1 for the correction", "known_error": "Twenty-nine levels of Ti to Cu, nearly all in tetrahedral semiconductors, were 0.2 eV from measured ones on average, but both in gaps of over 3.5 eV were 0.8 too high; formation energies were 0.5 eV off for Schottky and Frenkel pairs, nearly all in halides, and a like calculation of neutral oxygen vacancies was 0.8 eV off."}, "notes": ["Only the nearest neighbours are listed, so longer bonds may be left out.", "The remaining notes are on the crystal's structure and ground state.", "The gap in r²SCAN is typically 20 to 30% too narrow, by our tests."], "caution": "Some of these results are doubtful; see the notes after them.", "values": {"stable_charges": null, "transition_levels": null, "formation_energy_with_fermi_level_at_valence_band_top_eV": null, "formation_energy_with_fermi_level_in_mid_gap_eV": null}, "structure": {"cell": {"a": 6.96, "b": 6.981, "c": 11.019, "alpha": 85.45, "beta": 84.47, "gamma": 77.53}, "sites": [["Ca", "2i", 0.0032, 0.0325, 0.2431], ["Ca", "2i", 0.0747, 0.4506, 0.7536], ["Ca", "2i", 0.2887, 0.7009, 0.0044], ["Ca", "2i", 0.318, 0.6743, 0.4931], ["Ca", "2i", 0.4596, 0.0947, 0.7681], ["Ge", "2i", 0.1939, 0.1828, 0.4636], ["Ge", "2i", 0.2059, 0.2142, 0.0159], ["Ge", "2i", 0.4542, 0.4263, 0.2675], ["O", "2i", 0.0107, 0.6859, 0.8946], ["O", "2i", 0.0251, 0.7118, 0.6051], ["O", "2i", 0.1319, 0.1533, 0.8766], ["O", "2i", 0.1645, 0.1579, 0.621], ["O", "2i", 0.248, 0.5779, 0.2117], ["O", "2i", 0.2834, 0.9664, 0.3873], ["O", "2i", 0.2924, 0.9941, 0.1025], ["O", "2i", 0.3658, 0.3414, 0.4237], ["O", "2i", 0.3742, 0.3612, 0.9633], ["O", "2i", 0.3991, 0.7788, 0.7956], ["O", "2i", 0.4085, 0.4274, 0.6696]], "relaxed_in": "r²SCAN", "starting_structure": "a measured one from the Crystallography Open Database"}, "ground_state": {"method": "r²SCAN", "program": "our DFT code", "energy_above_hull_meV_per_atom": 10, "magnetic_order": "none"}, "notes_on_the_results": {"notes": ["Charges from +2 to −4 were calculated, in a supercell of 114 atoms whose images lie 10.9 Å apart. There, at one mean-value k-point, away from Γ, VASP relaxed 41 defect structures with PBEsol, and then, with r²SCAN, the best at each charge that the defect held. A relaxation stops, often at its first step in the second functional, once it is predicted to gain under 4 meV more in the first or 8 meV in the second, and that gain is counted. One that runs out of steps may have up to 50 meV left. The size correction (after Kumagai and Oba) uses a static permittivity of 8.8 to 12.8 by axis. Of three sites it is on the one that is lowest at a charge of −2, by 0.59 and 0.73 eV in PBEsol. Its other charges were started only there, and on another site its levels may differ.", "The band edges are HSE06's, by our DFT code, 5.2 eV apart. Aligned by the mean electrostatic potential, HSE06's valence-band top lies 0.76 eV below r²SCAN's, and its conduction-band bottom 0.31 eV above r²SCAN's, whose gap is 4.11 eV with the supercell's settings. Unless it is said below, a deep level stays put while those edges move, so its depth changes by that edge's shift.", "The defect's levels aren't settled, since at a charge of −2 a run didn't finish or didn't settle.", "The study goes on without counting those runs of the defect, so none of the numbers below is settled. As the Fermi level rises through the gap, the defect's charge goes from +2 to +1, then 0, then −1, then −4. (+2/+1) lies 0.52 eV above the valence-band top and 4.67 eV below the conduction-band bottom. (+1/0) lies 1.05 eV above the valence-band top and 4.14 eV below the conduction-band bottom. (0/−1) lies 2.57 eV above the valence-band top and 2.62 eV below the conduction-band bottom. (−1/−4) lies 4.52 eV above the valence-band top and 0.68 eV below the conduction-band bottom. It takes more than one electron at once (negative U), and there the charge −2 lies 0.08 eV higher and −3 lies 1.35 eV higher.", "At a charge of −1, with five unpaired electrons and 83% of the atoms' spin on one Fe, it has 4 O at 1.83 to 2.00 Å, where Ge had 4 O at 1.72 to 1.87 Å. At a charge of 0, with four unpaired electrons and 84% of the atoms' spin on one Fe, it has 4 O at 1.74 to 1.99 Å, where Ge had 4 O at 1.72 to 1.87 Å. At a charge of −4, with four unpaired electrons and 91% of the atoms' spin on one Fe, it has 4 O at 1.88 to 2.15 Å, where Ge had 4 O at 1.72 to 1.87 Å, and lies 0.3 Å off the site, and 3 O atoms have moved 0.9 to 1.2 Å off their sites. At a charge of +1, with three unpaired electrons and 84% of the atoms' spin on one Fe, it has 4 O at 1.65 to 1.93 Å, where Ge had 4 O at 1.72 to 1.87 Å. At a charge of +2, with two unpaired electrons and 73% of the atoms' spin on one Fe, it has 4 O at 1.62 to 1.76 Å, where Ge had 4 O at 1.72 to 1.87 Å.", "Formation energy, not settled: 1.09 eV with the Fermi level in mid-gap (−0.45 eV at the valence-band top and −3.53 eV at the conduction-band bottom), under the conditions of growth that favour the defect most, with chemical potentials, counted from the elements at 0 K, of −2.91 eV for Fe and −3.53 eV for Ge, in equilibrium with O₂ gas at 1000 K and 1 bar, solid CaGeO₃ from the Materials Project, solid Ca₂GeO₄ from the Materials Project and solid Ca₃Fe₂Ge₃O₁₂ from the Materials Project. Where the energy is below zero, the defect would form until it had moved the Fermi level. These energies put the crystal 10 meV per atom above its competing phases of other formulas, which is within the functional's error, so it is taken as level with them, which narrows the chemical potentials' range or fixes them.", "At a charge of 0 the defect can capture an electron from the conduction-band bottom, which frees 2.62 eV. Its luminescence isn't settled, since its levels aren't, so these numbers are only for information. The atoms then move, by 2.6 amu^½ Å in mass-weighted distance, and give 1.22 eV to phonons, so the emission peaks at 1.39 eV. Of that relaxation, 0.37 eV is the correction for the cell's size, mostly for the ions' polarisation beyond it. The motion and its forces are only those within the cell. By the forces that set off that motion, the phonons' mean energy is 78 meV, and so the Huang–Rhys factor is 16. That makes the band 0.72 eV wide at half its height in the cold, and 0.76 eV at 300 K. The two states' parabolas cross 0.40 eV up, which is the classical barrier to capture without light. Any error in HSE06's gap passes into these energies.", "At a charge of −2 at least one starting structure didn't settle, or rearranged the whole cell, and is left out. Where Fe has a partly filled d or f shell, its levels are less sure, since r²SCAN misplaces such a shell. The spin isn't settled, since with one unpaired electron the charge of +1 lies only about 0.03 eV higher than with three."]}, "run_times": {"this_property": ["Our DFT code, r²SCAN single point (38 atoms, 18 k-points): 9 s on 16 vCPUs (AMD EPYC).", "Our DFT code, HSE06 single point with band energies (38 atoms, 12 k-points, bands at 2 k-points): 4.3 min on 16 vCPUs (AMD EPYC).", "Our DFT code, r²SCAN single point with band energies (38 atoms, 48 k-points, bands at 4 k-points): 20 s on 16 vCPUs (AMD EPYC).", "Our DFT code, r²SCAN DFPT Γ-point phonons, permittivity and Born charges with their ground state (38 atoms, 18 k-points, further k-points of its own for the field's response): 2.5 min on 16 vCPUs (AMD EPYC).", "pydefect, finite-size charge corrections, 44 runs: 2 to 4 s each on 4 vCPUs, summing to 2.2 min.", "Its runs, timed or not, include those on the perfect crystal, and any on an element, but not those behind its hull of competing phases."]}}